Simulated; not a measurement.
{"formula": "BaAgAuSb2", "space_group": "I-4m2", "property": "Mössbauer parameters", "of": {"nucleus": "197Au"}, "method": {"name": "r²SCAN+rVV10", "program": "dft", "known_error": "Those of linear gold(I) were 11 to 38% too small, and those of square-planar gold(III) up to 1.9 mm/s off, most of all where the measured one is near zero."}, "notes": ["Spin–orbit coupling is left out, which can move the gradients at and beside Au and Sb. In our tests it moved some heavy elements' by next to nothing, and Bi's in Bi₂Se₃ by over half."], "structure": {"cell": {"a": 4.889, "c": 11.274}, "sites": [["Ba", "2a", 0, 0, 0], ["Ag", "2c", 0, 0.5, 0.25], ["Au", "2d", 0, 0.5, 0.75], ["Sb", "4e", 0, 0, 0.373]], "relaxed_in": "r²SCAN+rVV10", "starting_structure": "a calculated one from the Alexandria database"}, "values": {"sites": {"Au": {"isomer_shift_mm_per_s": null, "quadrupole_splitting_mm_per_s": -0.46, "Vzz_1e21_V_per_m2": -4.36, "asymmetry": 0, "Vzz_axis": "along c"}}}, "ground_state": {"method": "r²SCAN+rVV10", "program": "dft", "energy_above_hull_meV_per_atom": 63, "magnetic_order": "none"}, "notes_on_the_results": {"notes": ["The parameters are for atoms at rest. Velocities are for the γ ray of 77.3 keV. The splitting has the sign of eQVzz, for the ground level's tabulated quadrupole moment Q of +547 mb (Stone, IAEA, INDC(NDS)-0833, 2021).", "At Au the isomer shift comes out as +1.80 mm/s.", "By Löwdin's projections in the DFT code, Au's d orbitals hold 9.71 electrons, and dxy + dx²−y² − (dxz + dyz)/2 − dz² is 0.00, with z along the axis of Vzz. These counts move charge from anions to cations, so they compare only between sites with like neighbours, and to about 0.03 electron. A positive imbalance makes Vzz more positive, but uneven p orbitals, which aren't counted, often outweigh it.", "The isomer shift is against a source in Pt, from the density at the nucleus by a straight line that is fitted to the measured shifts of 12 sites. It misses those by nearly a fifth of their range, so the shift isn't given as a value."]}, "run_times": {"this_property": ["r²SCAN+rVV10 single point with electric field gradients (5 atoms, 3,200 k-points): 93 s on 4 vCPUs (Intel Xeon).", "r²SCAN+rVV10 single point with electric field gradients on a coarser k-mesh as a check (5 atoms, 1,600 k-points): 52 s on 4 vCPUs (Intel Xeon).", "r²SCAN+rVV10 single point (5 atoms, 600 k-points): 36 s on 4 vCPUs (Intel Xeon).", "Together these used 12 vCPU-minutes."]}}